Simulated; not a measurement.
{"formula": "Pb3Ga3Ge2SbO14", "space_group": "P321", "property": "Raman spectrum", "method": {"name": "harmonic modes at Γ, from force constants, Born charges and Raman tensors by perturbation theory in r²SCAN, with Placzek's formula for a powder's areas at 532 nm and 300 K, off resonance", "program": "The DFT code, with our own scripts for the modes, their symmetries and their areas", "known_error": "In our tests on 40 insulators, half of 110 measured Raman lines were met within 1.4%, and nine in ten within 7%; the line of largest area was the one that is measured strongest in 8 of 10 crystals (whose spectra we took from memory), and no efficiency was set against a measured one."}, "notes": ["Strongest means of largest area. Widths aren't calculated, and a narrow line may stand taller.", "Only a few kinds of bond are examined in naming a mode's motion, so it may also stretch others.", "Polar modes are given at their transverse frequencies, with only the Raman area that is scattered within about 15 cm⁻¹ of those. Their longitudinal and oblique waves scatter at other frequencies, and are left out of the lines, the total and the shares.", "The vibrations are calculated without spin–orbit coupling, which can shift them with such heavy atoms.", "The remaining notes are on the crystal's structure and ground state.", "The gap in r²SCAN is typically 20 to 30% too narrow, by our tests.", "With spin–orbit coupling a gap in r²SCAN is usually too narrow, so it needn't be nearer the real one than the gap without."], "caution": "Some of these results are doubtful; see the notes after them.", "values": {"lines_allowed_by_symmetry": 32, "strongest_line_cm-1": 776, "strongest_line_percent_of_area": 10, "strongest_line_efficiency_1e-9_per_cm_per_sr": 55, "total_efficiency_1e-9_per_cm_per_sr": 530, "lines": [{"frequency_cm-1": 12, "symmetry": "E", "area_percent_of_strongest": null, "kinetic_energy_and_motion": "Pb 78%"}, {"frequency_cm-1": 59, "symmetry": "E", "area_percent_of_strongest": 55, "kinetic_energy_and_motion": "Pb 86%"}, {"frequency_cm-1": 68, "symmetry": "A1", "area_percent_of_strongest": 80, "kinetic_energy_and_motion": "Pb 96%"}, {"frequency_cm-1": 81, "symmetry": "E", "area_percent_of_strongest": 19, "kinetic_energy_and_motion": "Pb 66%"}, {"frequency_cm-1": 102, "symmetry": "E", "area_percent_of_strongest": 37, "kinetic_energy_and_motion": "Ga 38%, O 34%, Ge 23%"}, {"frequency_cm-1": 128, "symmetry": "E", "area_percent_of_strongest": 5, "kinetic_energy_and_motion": "O 48%, Sb 27%"}, {"frequency_cm-1": 144, "symmetry": "E", "area_percent_of_strongest": 91, "kinetic_energy_and_motion": "O 58%, Ge 16%"}, {"frequency_cm-1": 150, "symmetry": "A1", "area_percent_of_strongest": 4, "kinetic_energy_and_motion": "Ge 59%, O 38%"}, {"frequency_cm-1": 154, "symmetry": "E", "area_percent_of_strongest": 36, "kinetic_energy_and_motion": "O 62%, Ga 16%"}, {"frequency_cm-1": 170, "symmetry": "A1", "area_percent_of_strongest": 11, "kinetic_energy_and_motion": "O 71%, Ga 22%"}, {"frequency_cm-1": 210, "symmetry": "A1", "area_percent_of_strongest": 3, "kinetic_energy_and_motion": "O 55%, Ga 42%"}, {"frequency_cm-1": 214, "symmetry": "E", "area_percent_of_strongest": 8, "kinetic_energy_and_motion": "Ga 53%, O 46%"}, {"frequency_cm-1": 228, "symmetry": "E", "area_percent_of_strongest": 53, "kinetic_energy_and_motion": "O 63%, Ga 32%"}, {"frequency_cm-1": 244, "symmetry": "E", "area_percent_of_strongest": 38, "kinetic_energy_and_motion": "O 62%, Ga 25%"}, {"frequency_cm-1": 275, "symmetry": "E", "area_percent_of_strongest": 46, "kinetic_energy_and_motion": "O 79%"}, {"frequency_cm-1": 295, "symmetry": "E", "area_percent_of_strongest": 21, "kinetic_energy_and_motion": "O 68%, Sb 23%"}, {"frequency_cm-1": 309, "symmetry": "E", "area_percent_of_strongest": 8, "kinetic_energy_and_motion": "O 60%, Ge 34%"}, {"frequency_cm-1": 319, "symmetry": "A1", "area_percent_of_strongest": 37, "kinetic_energy_and_motion": "O 75%, Ga 23%"}, {"frequency_cm-1": 352, "symmetry": "E", "area_percent_of_strongest": 11, "kinetic_energy_and_motion": "O 81%, Ge 16%"}, {"frequency_cm-1": 442, "symmetry": "E", "area_percent_of_strongest": 31, "kinetic_energy_and_motion": "O 83%"}, {"frequency_cm-1": 458, "symmetry": "E", "area_percent_of_strongest": 24, "kinetic_energy_and_motion": "O 75%, Ga 16%"}, {"frequency_cm-1": 484, "symmetry": "E", "area_percent_of_strongest": 12, "kinetic_energy_and_motion": "O 87%"}, {"frequency_cm-1": 492, "symmetry": "A1", "area_percent_of_strongest": 80, "kinetic_energy_and_motion": "O 80%"}, {"frequency_cm-1": 536, "symmetry": "A1", "area_percent_of_strongest": 97, "kinetic_energy_and_motion": "O 99%"}, {"frequency_cm-1": 541, "symmetry": "E", "area_percent_of_strongest": 14, "kinetic_energy_and_motion": "O 80%"}, {"frequency_cm-1": 636, "symmetry": "E", "area_percent_of_strongest": "<1", "kinetic_energy_and_motion": "O 93%"}, {"frequency_cm-1": 700, "symmetry": "E", "area_percent_of_strongest": 4, "kinetic_energy_and_motion": "O 92%"}, {"frequency_cm-1": 735, "symmetry": "A1", "area_percent_of_strongest": 26, "kinetic_energy_and_motion": "O 98%"}, {"frequency_cm-1": 746, "symmetry": "E", "area_percent_of_strongest": 1, "kinetic_energy_and_motion": "O 89%; stretches Ge–O"}, {"frequency_cm-1": 776, "symmetry": "A1", "area_percent_of_strongest": 100, "kinetic_energy_and_motion": "O 86%; stretches Ge–O"}, {"frequency_cm-1": 797, "symmetry": "E", "area_percent_of_strongest": 3, "kinetic_energy_and_motion": "O 91%; stretches Ge–O"}, {"frequency_cm-1": 838, "symmetry": "A1", "area_percent_of_strongest": 12, "kinetic_energy_and_motion": "O 95%; stretches Ge–O"}], "optical_modes_by_where_symmetry_allows_them": {"Raman": "10A1", "infrared": "12A2", "Raman and infrared": "22E"}, "mean_electronic_permittivity": 4.12}, "structure": {"cell": {"a": 8.465, "c": 5.126}, "sites": [["Pb", "3e", 0.4207, 0, 0], ["Ga", "3f", 0.7523, 0, 0.5], ["Ge", "2d", "1/3", "2/3", 0.4758], ["Sb", "1a", 0, 0, 0], ["O", "2d", "1/3", "2/3", 0.8114], ["O", "6g", 0.0903, 0.2164, 0.7692], ["O", "6g", 0.1655, 0.7041, 0.3308]], "relaxed_in": "r²SCAN", "starting_structure": "a calculated one from the Materials Cloud three-dimensional crystals database, as copied in the data set Massive Atomic Diversity"}, "ground_state": {"method": "r²SCAN", "program": "dft", "energy_above_hull_meV_per_atom": 0, "magnetic_order": "none"}, "notes_on_the_results": {"notes": ["Its lines under 50 cm⁻¹ aren't counted among the strongest, in the shares or in the efficiencies. They lie close to the laser's own line, and their areas go nearly as the inverse square of an unsure frequency. As calculated, and in percent of the strongest line above 50 cm⁻¹, the area is 3572 at 12 cm⁻¹.", "The line at 536 cm⁻¹ is 97% as strong as the strongest, so a small error could make them change places.", "In the vibration at 776 cm⁻¹, with the largest move of an atom taken as 0.1 Å, the first-order changes of length include 0.00 to +0.12 Å for Ge–O (1.72 to 1.77 Å long, and changing most at 1.72).", "For the three strongest lines above 50 cm⁻¹, the sites with at least 15% of the kinetic energy are: O1 (83%) in the A1 line at 776 cm⁻¹; O2 (98%) in the A1 line at 536 cm⁻¹; O3 (28%), O1 (21%) and Ge (16%) in the E line at 144 cm⁻¹. An element's sites are numbered in the structure's order.", "The lowest frequency is too near zero to tell whether the crystal would distort, since for such a vibration a real one under 20 cm⁻¹ can't be told from an imaginary one.", "The polar mode at 12 cm⁻¹ is so soft that a small error in the forces would move it far.", "Its harmonic spectrum, by frozen waves, has a mode of 32i cm⁻¹ at M, so the crystal may distort at 0 K, and all of this is for the undistorted structure."]}, "run_times": {"this_property": ["r²SCAN DFPT Γ-point phonons, permittivity and Born charges with their ground state (23 atoms, 36 k-points, further k-points of its own for the field's response): 69 s on 16 vCPUs (Intel Xeon).", "r²SCAN DFPT Raman tensors and χ⁽²⁾ with their ground state (23 atoms, 12 k-points, 45-point k-mesh for the density and further k-points of its own for the field's response): 5.0 min on 16 vCPUs (Intel Xeon).", "Together these used 99 vCPU-minutes."]}}